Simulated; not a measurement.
{"formula": "ZnAl2O4", "space_group": "Fd-3m", "property": "an insulator's quasiparticle gap, as photoemission measures it", "method": {"name": "G₀W₀, starting from the crystal as relaxed in r²SCAN", "program": "dft", "settings": {"start": "PBE"}, "as_run": ["G₀W₀ from PBE, by the DFT code, on the structure that r²SCAN relaxed in the DFT code, with the screening's full dependence on frequency and without spin–orbit coupling or phonons. G₀W₀'s gap includes the effect of the self-energy's off-diagonal terms."], "by_quantity": ["band gap, least direct gap: G₀W₀ from PBE"], "in_general": "One step of many-body perturbation theory corrects a starting functional's band edges for screened exchange and correlation. Excitons, phonons and spin–orbit coupling, which usually lower absorption edges, are left out. Started from r²SCAN it averaged 0.1 eV above 24 simple solids' measured gaps, and started from HSE06 0.3, scattering by 0.2. Those tests extrapolated the basis, where this calculation takes the DFT code's correction for it, and their errors needn't hold where compact d or f levels form a band edge. None of these tests had the self-energy's off-diagonal terms. The DFT code calculates the quasiparticle levels. Our own scripts extrapolate them in k-points, apply the DFT code's correction for the incomplete basis and the effect of its off-diagonal terms, interpolate the corrections onto the crystal's denser bands, and for heavy atoms may estimate spin–orbit coupling from its effect in r²SCAN.", "caveats": ["One step of GW depends on its start. From PBE it usually leaves gaps too narrow, most with shallow filled d levels, or where it more than doubles PBE's gap."]}, "caution": "Some of these results are doubtful; see the notes after them.", "structure": {"origin_choice": 2, "cell": {"a": 8.079}, "sites": [["Zn", "8a", 0.125, 0.125, 0.125], ["Al", "16d", 0.5, 0.5, 0.5], ["O", "32e", 0.2641, 0.2641, 0.2641]], "relaxed_in": "r²SCAN", "starting_structure": "a measured one from the Crystallography Open Database"}, "values": {"band_gap_by_G₀W₀_from_PBE_in_eV": 6.96, "least_direct_gap_by_G₀W₀_from_PBE_in_eV": 6.96, "excess_of_the_least_direct_gap_over_the_band_gap_by_G₀W₀_from_PBE_in_eV": 0}, "notes_on_the_results": {"notes": ["G₀W₀ from PBE, by the DFT code, on the structure that r²SCAN relaxed in the DFT code, with the screening's full dependence on frequency and without spin–orbit coupling or phonons. G₀W₀'s gap includes the effect of the self-energy's off-diagonal terms.", "Band gap by G₀W₀: 6.96 eV, direct, at Γ. Other k-points, in another valley or along a flat band, lie so near an edge in energy that whether the gap is direct is too close to tell. Taken at face value, the valence band is 0.02 eV lower at a point near k = (0.33, 0.33, 0) than at Γ. Here k is in the reciprocal axes of the conventional cell.", "In PBE, G₀W₀'s two edge states lie 4.11 eV apart. With bare exact exchange in place of PBE's exchange and correlation they would lie 15.1 eV apart, so screening and the bands' mixing together take back 8.1 eV. The quasiparticles' weights Z are 0.80 at the top and 0.84 at the bottom.", "Convergence: 64 k-points, with the screening and the empty bands cut off at 100 eV, give an unconverged 6.51 eV between the two states that form the edges once the basis is corrected, but before the bands mix. Extrapolating the mesh, from 16 and 64 points, changes that by −0.01 eV. The DFT code's own correction for the incomplete basis, taken from two further runs on that finer mesh, one without it and one with it and with the program's own choice of bands and screening cutoff, changes it by +0.54 eV. The self-energy's off-diagonal terms, which let the bands mix, are from one more run on that mesh, and change the gap by −0.08 eV. The numerical error is about ±0.25 eV, mostly from the basis. That error's share from the basis isn't measured for this crystal, but is taken as 40% of the correction, and at least 0.25 eV. That of the mixing isn't estimated, and is left out.", "Where PBE mixes Zn's filled 3d levels into the valence top, the off-diagonal terms can undo part of that and raise the top, though no second code has checked by how much. The weights Z, the gaps between the same states and any remark on the bands' order are for the states before they mix. The compact d levels of Zn converge very slowly with the basis in GW, so where they form a band edge, the gap rests on the DFT code's correction for that basis, and may be off by a few tenths of an eV. But its accuracy isn't established for Zn, where the error may be larger. Spin–orbit coupling changes r²SCAN's gap by under 0.02 eV.", "The self-energy's off-diagonal terms, which G₀W₀ usually leaves out, are included here."], "on_the_method": {"caveats": ["Where PBE mixes Zn's filled 3d levels into the valence top, the off-diagonal terms can undo part of that and raise the top, though no second code has checked by how much. The weights Z, the gaps between the same states and any remark on the bands' order are for the states before they mix. The compact d levels of Zn converge very slowly with the basis in GW, so where they form a band edge, the gap rests on the DFT code's correction for that basis, and may be off by a few tenths of an eV. But its accuracy isn't established for Zn, where the error may be larger.", "The self-energy's off-diagonal terms, which G₀W₀ usually leaves out, are included here.", "The numerical error is about ±0.25 eV, mostly from the basis. That error's share from the basis isn't measured for this crystal, but is taken as 40% of the correction, and at least 0.25 eV. That of the mixing isn't estimated, and is left out."], "uncertainty_of_the_calculation": {"band gap": "0.25 eV"}}}, "run_times": {"this_calculation": ["G₀W₀@PBE quasiparticle energies with their ground state, 2 runs (14 atoms, 341 bands, 100 eV screening cutoff): 19 s (16 k-points) and 93 s (4×4×4 k-mesh) on 4 vCPUs (AMD EPYC).", "G₀W₀@PBE quasiparticle energies without the basis correction, with their ground state (14 atoms, 4×4×4 k-mesh, 341 bands, 100 eV screening cutoff): 80 s on 4 vCPUs (Intel Xeon).", "G₀W₀@PBE quasiparticle energies with the basis correction, with their ground state (14 atoms, 4×4×4 k-mesh, 229 bands, 100 eV screening cutoff): 86 s on 4 vCPUs (Intel Xeon).", "G₀W₀@PBE quasiparticle energies with the basis correction and off-diagonal terms, with their ground state (14 atoms, 4×4×4 k-mesh, 229 bands, 100 eV screening cutoff): 4.8 min on 4 vCPUs (Intel Xeon).", "r²SCAN single point with band energies (14 atoms, 4×4×4 k-mesh, bands at 3 k-points): 6 s on 4 vCPUs (AMD EPYC).", "r²SCAN+SOC single point with band energies (14 atoms, 4×4×4 k-mesh, with a search for the band edges over many further k-points): 20 s on 16 vCPUs (Intel Xeon).", "Together these used 44 vCPU-minutes."]}}